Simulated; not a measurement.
{"material": "amorphous SiO₂/largely crystalline HfO₂ with an oxide layer of 75% Pa and 25% Nb", "family": "dipole layers between amorphous silica and largely crystalline hafnia", "design": {"dopant": "Nb", "codopant": "Pa", "share": 75}, "added_cations_1e14_per_cm2": {"Nb": 1.81, "Pa": 5.44}, "method": "Learned potentials made this structure. NEP89 quenched the two films, and PET-MAD relaxed them, and then, with every mass set to 25 u, melted the middle of the stack at 5000 K, held it at 3200 K for 4.5 ps, cooled it to 1400 K in 9 ps and then to 100 K, and relaxed it. r²SCAN at 500 eV (PAW, Γ point, dipole correction) then relaxed it for up to 12 steps, towards 0.12 eV/Å. Atoms tagged 0 stayed where the potentials put them, and those tagged 2 moved as one body. The undoped stacks' and crystalline oxides' values were calculated beforehand in the DFT code, with the same PAW files. A threshold shift is the vacuum step of a blank, which is the same stack with a layer of HfO₂, less this stack's.", "check_against_measurements": "This method missed its check: for six elements, differences between mean shifts were 0.32 V off, where 0.25 was allowed and predicting no change gives 0.44. That supports a large change's direction, and not its size. The other quantities are unchecked. No measured shift was compared for Nb. No measured shift was compared for Pa.", "limits": "There is no silicon channel, gate metal or fixed charge, and the layer was put at the interface by hand. The potentials have no explicit long-range electrostatics. PET-MAD's energies favour large dipoles more than r²SCAN's do, so it probably exaggerates differences between layers. The slab's free faces can set its gap. The melt's height is fixed by an assumed volume for each oxide, which the added thickness mostly repeats.", "note": "This is one small glass. Its step scatters from glass to glass by 0.6 to 1.2 V, depending on the layer, so only the mean of many is a prediction. A state's shares are as the DFT code divides it among the atoms, and another division would give other shares.", "zero_of_the_shifts": "The blank only adds HfO₂ to HfO₂, which should shift nothing, yet its vacuum step lies 0.26 ± 0.05 V from that of the stack with no layer, for an unknown cause. So the zero of these shifts is unsure by about that much, and those from the blank were mostly more negative than the measured ones. This layer's mean shift is negative from the blank and positive from the stack with no layer, so the calculation doesn't show which way it moves a threshold.", "threshold_shift_of_all_cells_V": {"mean": -0.155, "standard_error": 0.06, "cells": 128, "mean_from_the_stack_with_no_layer": 0.11}, "r2SCAN": {"vacuum_step_hafnia_less_silica_eV": -0.714, "slab_gap_eV": 3.099, "highest_filled_state_shares": {"O": 0.95, "Si": 0.0, "Hf": 0.05, "Pa": 0.0, "Nb": 0.0}, "lowest_empty_state_shares": {"O": 0.1, "Si": 0.0, "Hf": 0.0, "Pa": 0.89, "Nb": 0.0}, "threshold_shift_V": -0.806, "largest_force_left_eV_per_angstrom": 0.543, "dopants": {"Nb": {"effective_coordination_number": 4.76, "oxygen_bond_angstrom": 1.927, "share_of_its_oxygens_on_Si": 0.0, "share_of_its_oxygens_on_Hf": 0.82}, "Pa": {"effective_coordination_number": 4.86, "oxygen_bond_angstrom": 2.148, "share_of_its_oxygens_on_Si": 0.3, "share_of_its_oxygens_on_Hf": 0.59}}, "Si_O_Si_bridges": 43, "oxygens_on_one_Si": 10, "O_O_bonds": 0}, "structure_from_the_learned_potentials": {"cell_angstrom": [10.5, 10.5, 30.0], "elements": "O Si O Si O O O Si O O Si Si O O Si Si O Si O Si O O O O O O Si O O Si Si O Si O O O O O O O O O Si O Si Si Si Si O O O O O O O O Si Si O O O O Si Si O O Si O O O O Si O O Hf O Hf O O O O O O O Hf Hf O Hf O O O O O O O O O O O Hf O Hf O O O Hf Hf O Hf O Hf O O O O Hf O O O O O Hf Hf Hf O Hf O Hf O O O O O Hf Hf O Hf Hf Hf O Hf O Hf O Pa Pa O Pa O O O Pa O O O O O O Pa O O O O O Nb Nb Pa O O O O O", "tags": "1001101011100111000101100011100111001000000110010111100010001011001111101211211111111112221221112222222121112221222121212221111122212112222111221111111111111111111111111111", "positions_angstrom": [[8.531, 1.76, 11.082], [8.084, 5.656, 6.627], [2.458, 1.23, 7.823], [1.067, 4.631, 10.642], [4.216, 6.149, 9.944], [4.621, 7.228, 5.532], [2.094, 3.598, 9.836], [8.967, 0.831, 7.212], [3.746, 4.725, 12.206], [5.824, 8.312, 10.669], [4.709, 1.079, 12.539], [7.81, 8.662, 6.829], [7.625, 8.585, 8.462], [8.35, 6.305, 10.751], [4.486, 5.97, 11.538], [6.604, 9.201, 9.575], [8.011, 5.58, 8.256], [2.859, 3.557, 5.794], [8.404, 7.239, 6.3], [7.548, 5.41, 11.851], [5.014, 1.647, 7.27], [8.29, 5.396, 13.294], [1.542, 1.685, 12.707], [6.356, 9.006, 6.197], [0.539, 3.223, 7.992], [4.599, 8.04, 7.996], [7.054, 2.428, 10.997], [10.023, 4.442, 10.1], [4.123, 7.442, 12.276], [5.016, 5.669, 5.946], [3.93, 6.607, 8.422], [7.444, 10.135, 10.534], [1.227, 7.336, 9.256], [1.048, 4.422, 12.221], [9.648, 1.973, 6.263], [4.716, 5.544, 7.524], [9.95, 9.936, 10.956], [10.43, 6.488, 8.98], [6.643, 5.344, 5.862], [5.637, 10.237, 8.785], [2.336, 6.854, 8.18], [2.965, 3.714, 7.406], [6.07, 1.26, 8.417], [2.157, 6.14, 14.292], [5.461, 8.487, 12.266], [10.417, 3.417, 6.473], [4.815, 8.59, 6.466], [2.12, 0.691, 11.591], [9.85, 0.458, 8.506], [2.011, 9.611, 12.009], [6.594, 8.18, 13.399], [3.672, 1.138, 11.284], [1.562, 6.416, 10.669], [3.967, 4.629, 5.199], [7.546, 1.38, 7.77], [0.984, 8.976, 9.071], [8.614, 0.172, 11.474], [3.644, 0.997, 6.681], [3.87, 9.921, 6.251], [9.304, 4.615, 6.242], [6.168, 1.79, 12.224], [1.226, 3.705, 5.491], [9.131, 5.674, 9.477], [7.724, 4.92, 14.831], [8.76, 9.914, 6.424], [3.258, 1.998, 5.435], [0.285, 10.321, 9.628], [1.418, 3.482, 15.263], [6.127, 2.247, 9.684], [7.364, 3.961, 11.199], [1.375, 0.895, 10.14], [2.073, 2.758, 8.358], [6.146, 2.865, 18.922], [3.193, 9.109, 22.979], [1.242, 3.526, 19.288], [8.46, 7.66, 21.218], [1.441, 7.994, 23.264], [1.463, 7.504, 21.046], [0.163, 9.923, 20.497], [1.765, 8.915, 17.263], [0.189, 1.838, 18.896], [3.713, 8.349, 14.769], [4.664, 7.38, 16.928], [4.265, 4.586, 17.287], [4.743, 9.185, 19.28], [3.381, 6.52, 20.648], [4.846, 2.716, 21.181], [10.192, 0.082, 24.367], [8.44, 4.179, 24.793], [4.939, 4.178, 24.801], [4.952, 7.872, 21.07], [8.443, 1.373, 24.742], [1.443, 9.433, 24.791], [9.226, 9.696, 15.128], [5.226, 0.298, 20.401], [8.374, 5.96, 19.208], [10.191, 9.109, 22.978], [8.44, 9.431, 24.793], [4.941, 6.622, 24.744], [3.193, 5.329, 24.369], [10.188, 1.332, 22.783], [3.193, 0.078, 24.37], [1.438, 6.623, 24.736], [0.164, 4.696, 20.42], [1.437, 1.374, 24.74], [10.198, 2.774, 16.172], [10.058, 6.509, 20.646], [8.431, 2.561, 21.186], [6.691, 0.08, 24.37], [3.194, 3.859, 22.978], [8.44, 2.743, 23.267], [8.057, 0.56, 19.695], [6.687, 3.86, 22.98], [3.193, 1.332, 22.787], [4.942, 9.43, 24.797], [3.336, 1.358, 20.648], [6.686, 6.583, 22.788], [3.184, 7.732, 19.092], [6.689, 9.111, 22.977], [2.868, 10.164, 19.715], [10.191, 6.581, 22.783], [8.44, 7.994, 23.267], [6.69, 5.328, 24.371], [9.981, 1.223, 20.585], [5.266, 5.536, 19.966], [8.619, 7.796, 14.509], [1.309, 8.772, 14.784], [1.277, 8.87, 19.277], [1.444, 4.181, 24.793], [3.192, 6.582, 22.786], [4.945, 1.373, 24.746], [0.764, 1.016, 16.08], [8.442, 6.62, 24.737], [9.736, 5.912, 17.485], [6.871, 6.846, 20.291], [10.192, 3.857, 22.978], [4.941, 7.992, 23.268], [1.443, 2.743, 23.266], [10.192, 5.329, 24.366], [7.452, 8.587, 16.398], [6.64, 1.831, 20.567], [5.505, 10.083, 17.625], [4.94, 2.742, 23.27], [6.69, 1.334, 22.786], [7.755, 10.218, 17.756], [2.474, 3.462, 13.55], [8.931, 4.584, 15.91], [2.633, 7.018, 16.298], [0.014, 7.307, 18.88], [4.962, 9.972, 12.705], [9.437, 2.468, 14.292], [7.673, 1.538, 14.462], [8.452, 1.532, 16.627], [7.177, 6.381, 15.267], [10.056, 7.622, 13.097], [10.454, 4.022, 17.758], [2.84, 4.826, 19.799], [9.817, 7.2, 15.967], [1.616, 7.726, 12.986], [6.244, 0.29, 15.166], [9.832, 9.67, 17.839], [1.448, 2.291, 21.089], [1.373, 5.91, 17.287], [8.285, 10.458, 12.996], [4.574, 3.979, 18.89], [0.327, 9.77, 16.127], [5.544, 8.677, 15.55], [4.098, 1.911, 13.768], [6.044, 5.944, 11.937], [6.673, 8.405, 19.143], [6.826, 3.603, 14.65], [3.175, 2.509, 18.991]]}, "structure_after_r2SCAN": {"cell_angstrom": [10.5, 10.5, 30.0], "elements": "O Si O Si O O O Si O O Si Si O O Si Si O Si O Si O O O O O O Si O O Si Si O Si O O O O O O O O O Si O Si Si Si Si O O O O O O O O Si Si O O O O Si Si O O Si O O O O Si O O Hf O Hf O O O O O O O Hf Hf O Hf O O O O O O O O O O O Hf O Hf O O O Hf Hf O Hf O Hf O O O O Hf O O O O O Hf Hf Hf O Hf O Hf O O O O O Hf Hf O Hf Hf Hf O Hf O Hf O Pa Pa O Pa O O O Pa O O O O O O Pa O O O O O Nb Nb Pa O O O O O", "tags": "1001101011100111000101100011100111001000000110010111100010001011001111101211211111111112221221112222222121112221222121212221111122212112222111221111111111111111111111111111", "positions_angstrom": [[8.506, 1.784, 11.436], [8.084, 5.656, 6.627], [2.458, 1.23, 7.823], [1.06, 4.676, 10.627], [4.251, 6.185, 9.959], [4.621, 7.228, 5.532], [2.085, 3.638, 9.826], [8.967, 0.831, 7.212], [3.718, 4.81, 12.279], [5.932, 8.453, 10.777], [4.689, 1.222, 12.544], [7.81, 8.662, 6.829], [7.625, 8.585, 8.462], [8.31, 6.395, 10.673], [4.49, 6.014, 11.57], [6.657, 9.263, 9.588], [8.011, 5.58, 8.256], [2.859, 3.557, 5.794], [8.404, 7.239, 6.3], [7.559, 5.458, 11.772], [5.014, 1.647, 7.27], [8.472, 5.406, 13.081], [1.567, 1.744, 12.596], [6.356, 9.006, 6.197], [0.539, 3.223, 7.992], [4.599, 8.04, 7.996], [7.052, 2.469, 11.047], [10.002, 4.467, 10.117], [4.122, 7.522, 12.235], [5.016, 5.669, 5.946], [3.93, 6.607, 8.422], [7.549, 10.288, 10.418], [1.227, 7.341, 9.254], [1.028, 4.453, 12.209], [9.648, 1.973, 6.263], [4.716, 5.544, 7.524], [10.008, 10.01, 10.977], [10.43, 6.488, 8.98], [6.643, 5.344, 5.862], [5.637, 10.237, 8.785], [2.336, 6.854, 8.18], [2.965, 3.714, 7.406], [6.07, 1.26, 8.417], [2.226, 6.376, 14.279], [5.422, 8.577, 12.332], [10.417, 3.417, 6.473], [4.815, 8.59, 6.466], [2.174, 0.736, 11.506], [9.85, 0.458, 8.506], [2.122, 9.638, 11.828], [6.452, 8.338, 13.553], [3.727, 1.228, 11.232], [1.559, 6.438, 10.665], [3.967, 4.629, 5.199], [7.546, 1.38, 7.77], [0.984, 8.976, 9.071], [8.638, 0.136, 11.529], [3.644, 0.997, 6.681], [3.87, 9.921, 6.251], [9.304, 4.615, 6.242], [6.131, 1.932, 12.276], [1.226, 3.705, 5.491], [9.123, 5.693, 9.464], [8.226, 5.11, 14.693], [8.76, 9.914, 6.424], [3.258, 1.998, 5.435], [0.313, 10.343, 9.615], [1.741, 3.61, 15.483], [6.182, 2.214, 9.708], [7.357, 4.023, 11.07], [1.404, 0.948, 10.065], [2.073, 2.758, 8.358], [6.323, 3.275, 18.793], [3.307, 9.407, 22.791], [1.409, 3.904, 19.271], [8.595, 7.973, 21.029], [1.555, 8.293, 23.077], [1.596, 7.842, 20.883], [0.482, 10.309, 20.372], [1.971, 9.022, 17.022], [0.277, 2.25, 18.632], [3.825, 8.375, 14.766], [4.806, 8.446, 17.07], [4.456, 5.213, 17.267], [4.912, 9.444, 18.984], [3.505, 6.849, 20.514], [4.966, 2.984, 20.972], [10.306, 0.38, 24.18], [8.554, 4.478, 24.606], [5.053, 4.477, 24.613], [5.075, 8.208, 20.822], [8.557, 1.672, 24.554], [1.557, 9.732, 24.603], [9.224, 10.261, 15.305], [5.35, 0.567, 20.212], [8.531, 6.3, 19.023], [10.304, 9.407, 22.79], [8.554, 9.729, 24.605], [5.054, 6.92, 24.556], [3.306, 5.627, 24.182], [10.302, 1.63, 22.595], [3.307, 0.376, 24.182], [1.552, 6.921, 24.548], [0.358, 5.0, 20.46], [1.551, 1.673, 24.552], [10.468, 2.953, 16.481], [10.199, 6.796, 20.466], [8.549, 2.838, 20.995], [6.805, 0.378, 24.182], [3.308, 4.158, 22.791], [8.553, 3.042, 23.08], [8.236, 0.807, 19.522], [6.801, 4.158, 22.792], [3.307, 1.63, 22.6], [5.056, 9.728, 24.609], [3.493, 1.587, 20.437], [6.8, 6.881, 22.6], [3.275, 7.92, 18.886], [6.802, 9.409, 22.79], [3.066, 10.449, 19.332], [10.305, 6.88, 22.595], [8.554, 8.293, 23.079], [6.804, 5.626, 24.184], [10.117, 1.525, 20.366], [5.413, 5.81, 19.918], [8.546, 8.345, 14.453], [1.411, 9.382, 14.433], [1.403, 9.161, 19.067], [1.558, 4.479, 24.605], [3.306, 6.881, 22.598], [5.058, 1.671, 24.558], [1.006, 1.16, 16.208], [8.556, 6.918, 24.549], [9.839, 6.332, 17.198], [7.029, 7.169, 20.115], [10.306, 4.156, 22.79], [5.055, 8.29, 23.081], [1.557, 3.042, 23.078], [10.306, 5.627, 24.179], [7.202, 9.04, 16.035], [6.786, 2.066, 20.373], [5.882, 10.692, 17.535], [5.054, 3.04, 23.082], [6.804, 1.632, 22.598], [8.049, 10.387, 17.576], [2.342, 3.524, 13.59], [9.506, 4.818, 15.696], [3.143, 7.115, 16.438], [0.289, 7.481, 18.703], [4.919, 10.099, 12.784], [9.956, 2.559, 14.408], [8.173, 1.769, 14.388], [8.634, 1.883, 16.624], [7.796, 6.56, 15.26], [10.063, 7.812, 13.204], [10.708, 4.526, 17.795], [2.994, 5.158, 19.659], [9.872, 7.97, 16.018], [1.641, 7.844, 13.015], [6.394, 0.913, 14.914], [10.116, 9.929, 17.875], [1.578, 2.549, 20.884], [1.421, 6.347, 16.781], [8.329, 10.223, 13.026], [4.753, 4.304, 18.813], [0.544, 9.927, 16.003], [5.315, 9.691, 15.404], [3.975, 1.966, 13.774], [6.059, 5.984, 11.986], [6.876, 8.708, 18.916], [7.324, 3.768, 14.664], [3.363, 2.852, 18.837]]}, "run_times": ["melt and quench of 2 cells with the learned potential PET-MAD, 64 runs (172 atoms): 2,257 to 5,533 s each on 4 vCPUs (AMD EPYC, Intel Xeon).", "r²SCAN relaxation, 128 runs (172 atoms): 308 to 2,374 s each on 16 vCPUs (AMD EPYC, Intel Xeon).", "HSE06 single point, 4 runs (172 atoms): 555 to 691 s each on 16 vCPUs (AMD EPYC)."]}